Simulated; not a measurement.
{"formula": "La4C2Cl5", "space_group": "Immm", "property": "Bader charges", "method": {"name": "r²SCAN+rVV10, with Bader's analysis of the density", "program": "our DFT code", "known_error": "In our tests on over 100 crystals, our DFT code's and VASP's mean charges of an element differed by 0.01 e in the median, and by about 0.3 e at most, in perchlorates, where our DFT code's match a calculation with all the electrons."}, "notes": ["A Bader charge is not an oxidation state: in a salt it's usually smaller, and in an alloy it also counts how the atoms share the space.", "Our own script averages the atoms' charges, and gives any maximum of the density on a bond between two like atoms of a non-metal or metalloid to those atoms.", "Electrons between the atoms, as in an electride, count as an atom's unless the density has a maximum there."], "caution": "The crystal's structure or ground state is in some doubt; see the notes after the results.", "values": {"mean_charges_e": {"La": 1.71, "C": -1.4, "Cl": -0.81}, "mean_basin_volumes_Å3": {"La": 22.3, "C": 15.3, "Cl": 29.8}}, "structure": {"cell": {"a": 3.931, "b": 7.931, "c": 17.285}, "sites": [["La", "4g", 0, 0.286, 0], ["La", "4i", 0, 0, 0.3255], ["C", "4i", 0, 0, 0.4588], ["Cl", "2b", 0, 0.5, 0.5], ["Cl", "8l", 0, 0.2226, 0.1681]], "relaxed_in": "r²SCAN+rVV10", "starting_structure": "a calculated one from the Materials Project"}, "ground_state": {"method": "r²SCAN+rVV10", "program": "our DFT code", "energy_above_hull_meV_per_atom": 0, "magnetic_order": "none"}, "notes_on_the_results": {"notes": ["The remaining notes are on the crystal's structure and ground state.", "Learned potentials relaxed some other structures of this formula and put them higher, and DFT didn't calculate them, so one may still be lower."]}, "run_times": {"this_property": ["Our DFT code, r²SCAN+rVV10 single point with Bader charges (11 atoms, 400 k-points): 14 s on 16 vCPUs (AMD EPYC)."]}}